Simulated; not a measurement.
{"formula": "LaPdP", "space_group": "P6_3/mmc", "property": "optical response and colour of a metal", "method": {"name": "r²SCAN", "program": "dft", "known_error": "In our tests on 21 metals, its reflectance near 633 nm missed the measured one by 4 percentage points in the median, but by 19 to 28 in copper, TiN and AuAl₂, and in an earlier test by 38 in VN."}, "notes": ["The spectrum is that of independent particles, without local fields or spin–orbit coupling. The free electrons' damping isn't calculated, but taken as 0.1 eV. The transitions between bands are smeared by 0.1 eV, and their lifetimes, which would smooth peaks and dips, are left out.", "A reflectance is a flat surface's at normal incidence, and the colour is that of its mirror reflection in daylight. They and ε are means over polarisations. The film is free-standing and has that mean ε, and the sunlight is AM1.5G. The sphere is far smaller than the wavelength, and a value for a range is a mean over photon energy.", "r²SCAN misplaces the f levels of La, so the transitions from or to them are unreliable.", "The lowest plasmon is taken as the first energy at which ε₁ rises through zero with an ε₂ under 2, or under 5 if that zero is sharp. The strongest peak of energy loss can lie far higher. Over 8 eV ε₁ often grazes zero, so the plasmon can be many eV wide, and another zero could have counted. Its energy hasn't been tested against measurement.", "The remaining notes are on the crystal's structure and ground state.", "A crystal with this formula and space group has been made, but this one began from another, predicted structure, and needn't have the same arrangement of atoms."], "values": {"unscreened_plasma_energy_of_free_electrons_eV": 1.5, "least_unscreened_plasma_energy_over_polarisations_eV": 1.08, "polarisation_of_plasmon_and_onset": "across c", "lowest_plasmon_eV": 13.74, "interband_onset_eV": null, "reflectance_percent": {"450 nm": 40, "550 nm": 46, "633 nm": 50, "650 nm": 50}, "permittivity_at_633_nm": {"ε1": 11, "ε2": 22}, "interband_ε2": {"0.5 eV": 2.2, "0.75 eV": 1.7, "1 eV": 2.8, "1.25 eV": 5.9, "1.5 eV": 13, "2 eV": 22, "3 eV": 13, "5 eV": 9.1}, "colour_CIELAB": {"L*": 74, "a*": 3, "b*": 8, "C*": 8}, "sunlight_absorbed_by_an_opaque_piece_percent": 56, "daylight_through_a_10_nm_film_percent": 27, "width_of_hyperbolic_range_eV": 0.0, "absorption_of_a_small_sphere_in_water_um2_per_um3": {"400 to 700 nm": 12, "700 to 1350 nm": 1.8}, "mean_interband_ε2_from_800_to_2500_nm": 4.9}, "structure": {"cell": {"a": 4.28, "c": 15.986}, "sites": [["La", "2a", 0, 0, 0], ["La", "2b", 0, 0, 0.25], ["Pd", "4f", "1/3", "2/3", 0.1276], ["P", "4f", "1/3", "2/3", 0.6222]], "relaxed_in": "r²SCAN", "starting_structure": "a guess, made by putting other elements into another crystal's structure, and relaxing or resizing it with learned potentials"}, "ground_state": {"method": "r²SCAN", "program": "dft", "energy_above_hull_meV_per_atom": 0, "magnetic_order": "none"}, "notes_on_the_results": {"notes": ["The free electrons' plasma energy is 1.50 eV (1.7 across c and 1.1 along c). The plasmon is given for light polarised across c, where the crystal conducts best. That polarisation's ε₁ first rises through zero at 0.42 eV, but with an ε₂ of 7.4 that is too damped to count as a plasmon. The lowest zero that is sharp, or has little loss, is the plasmon at 13.74 eV.", "Up to 8 eV, the mean ε₂ of the transitions between bands has a local peak of 22 at 1.8 eV. For light polarised across c, the ε₂ of the transitions between bands is already over 1 at 0.3 eV, the lowest energy that is looked at, so no onset is given. A clear window, in which it stays under 1 just above the plasmon, is looked for only where the plasmon lies under 5 eV.", "The absorption of a small sphere of it in water has no strong, clear peak between 0.5 and 5 eV, but rises to 47 μm² per μm³ by 5 eV. The sphere's plasmon needs ε₁ near −3.5 and a small ε₂.", "From 6.46 eV to 7.31 eV, ε₁ is negative for one polarisation and positive for another, and that is the widest of several such stretches. But to count as hyperbolic it has to be larger in size than ε₂ in both, and no such range is 0.05 eV wide. Within that stretch it comes nearest at 6.63 eV, where ε is −1.2 + 6.4i across c and 0.86 + 4.4i along c."]}, "run_times": {"this_property": ["r²SCAN single point with independent-particle optics (12 atoms, 300 k-points, 210 bands, k·p interpolation between the k-points): 2.1 min on 4 vCPUs (AMD EPYC)."]}}